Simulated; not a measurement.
{"formula": "SrRuIrO6", "space_group": "P312", "property": "lattice thermal conductivity", "of": {"temperature_K": 300}, "method": {"name": "the phonons' Boltzmann equation with three-phonon, four-phonon and isotope scattering but none by spins, and wave-like tunnelling between branches, on forces from r²SCAN", "program": "The DFT code, phono3py 4.13 and FourPhonon 1.3, with our own scripts for the force constants (and the DFT code for the ground state's spin–orbit coupling)", "known_error": "In our test of r²SCAN near 300 K on 44 crystals that are bonded in three dimensions, it lay typically 13% above single crystals' measured values and 50% above polycrystals', and one in ten was off by a factor of 2. None of those was a metal or a magnet, or held hydrogen."}, "notes": ["The crystal is taken as perfectly ordered, and any mixing of its elements on one kind of site, as in a solid solution, would usually lower the conductivity, and greatly if their masses differ widely.", "The conductivity is a mean over directions, for the perfect lattice as it is at 0 K, whether or not that survives to this temperature.", "The force constants were fitted to the forces in 78 randomly displaced supercells, with Born charges found by perturbation theory with PBEsol+U, on the crystal as relaxed in that, with a U of 2.5 eV on Ir and 3.5 eV on Ru.", "The forces are those of the antiferromagnetic state that was calculated, at 0 K. Heat that the spins carry is left out, and so is their scattering of phonons. That scattering would lower the lattice's part, above all where the spins are disordered. In our test at 300 K, MnF₂, MnO and MnTe, and NiO and Fe₂O₃ with a U, came out at 0.7 to 1.4 times their measured conductivities, but Cr₂O₃ at 3.4 times.", "The strongest bonds set the cubic forces' share, which says little of a loosely held atom.", "The carriers' medians are weighted by the heat that each mode carries, and that of the free path needn't be the product of the other two. These medians follow whichever modes still carry the heat, so more scattering can raise them.", "The carriers' speed along a direction is only its part that way, and the figures that name no direction are of the mean.", "Branches are counted from the lowest at each wavevector.", "The phonons' mesh has 1,331 wavevectors, and a listed mode's share of the heat is that of all its equivalent wavevectors together. The modes nearest Γ also stand for the longer waves that the mesh misses, so their shares, and those of the lowest frequencies, depend on the mesh.", "Tunnelling between branches is in the conductivity, and is left out of the shares of the heat and of the medians.", "The heat capacity and the diffusivity too are the vibrations' alone.", "Wavevectors q are in the reciprocal axes of the conventional cell.", "The values leave out spin–orbit coupling.", "The remaining notes are on the crystal's structure and ground state.", "The ground state's two gaps alone don't show whether spin–orbit coupling has inverted the bands.", "With spin–orbit coupling a gap in r²SCAN is usually too narrow, unless the bands are inverted, so it needn't be nearer the real one than the gap without.", "The magnetic orders were compared without spin–orbit coupling, which is strong on Ru and Ir, and can change which is lowest.", "r²SCAN can choose the wrong magnetic order, or give one to a crystal that really has none."], "caution": "The crystal's structure or ground state is in some doubt; see the notes after the results.", "structure": {"cell": {"a": 5.259, "c": 5.211}, "sites": [["Sr", "1a", 0, 0, 0], ["Ru", "1d", "1/3", "2/3", 0.5], ["Ir", "1f", "2/3", "1/3", 0.5], ["O", "6l", 0.0018, 0.3832, 0.7017]], "relaxed_in": "r²SCAN", "starting_structure": "a calculated one from the Alexandria database"}, "values": {"conductivity_W_per_m_K": 5.8, "conductivity_by_axis_W_per_m_K": {"a": 7.0, "b": 7.0, "c": 3.3}, "isotopically_pure_conductivity_W_per_m_K": 5.8, "conductivity_in_100_nm_grains_W_per_m_K": 4.2, "conductivity_by_axis_within_one_100_nm_grain_W_per_m_K": {"a": 5.1, "b": 5.1, "c": 2.3}, "frequency_below_which_heat_is_carried_in_100_nm_grains_cm-1": {"50%": 69, "90%": 195}, "percent_of_heat_by_the_lowest_three_branches_in_100_nm_grains": 76, "lattice_thermal_diffusivity_mm2_per_s": 2.5, "isochoric_heat_capacity_MJ_per_m3_K": 2.29, "heat_carriers": {"median_free_path_nm": null, "median_speed_km_per_s": 2.3, "median_lifetime_ps": null, "percent_of_heat_capacity_that_carries_half_the_heat": null}, "heat_carriers_along_the_best_direction": {"median_speed_km_per_s": 2.0, "median_lifetime_ps": null, "percent_of_heat_capacity_that_carries_half_the_heat": null}, "heat_carriers_along_the_worst_direction": {"median_speed_km_per_s": 1.6, "median_lifetime_ps": null, "percent_of_heat_capacity_that_carries_half_the_heat": null}, "frequency_below_which_heat_is_carried_cm-1": {"50%": 62, "90%": 158}, "percent_of_heat_by_frequency_cm-1": {"0 to 50": 38, "50 to 100": 43, "100 to 150": 8, "150 to 200": 5, "200 to 250": 1, "250 to 300": 3, "over 300": 3}, "percent_of_heat_by_branch": {"1": 23, "2": 25, "3": 34, "4": 1, "5": 2, "6": 3, "7 to 27": 12}, "modes_that_carry_the_most_heat": [{"branch": 3, "at": "q = (1/11, 0, 0)", "equivalent_wavevectors": 6, "frequency_cm-1": 40, "speed_km_per_s": 5.9, "lifetime_ps": null, "percent_of_heat": null}, {"branch": 3, "at": "q = (1/11, 0, 1/11)", "equivalent_wavevectors": 12, "frequency_cm-1": 45, "speed_km_per_s": 5.3, "lifetime_ps": null, "percent_of_heat": null}, {"branch": 3, "at": "q = (0, 0, 1/11)", "equivalent_wavevectors": 2, "frequency_cm-1": 23, "speed_km_per_s": 3.8, "lifetime_ps": null, "percent_of_heat": null}, {"branch": 2, "at": "q = (1/11, 0, 1/11)", "equivalent_wavevectors": 12, "frequency_cm-1": 22, "speed_km_per_s": 2.8, "lifetime_ps": null, "percent_of_heat": null}, {"branch": 1, "at": "q = (1/11, 0, 1/11)", "equivalent_wavevectors": 12, "frequency_cm-1": 20, "speed_km_per_s": 2.6, "lifetime_ps": null, "percent_of_heat": null}, {"branch": 3, "at": "q = (2/11, 0, 1/11)", "equivalent_wavevectors": 12, "frequency_cm-1": 79, "speed_km_per_s": 5.0, "lifetime_ps": null, "percent_of_heat": null}, {"branch": 3, "at": "q = (1/11, 1/11, 0)", "equivalent_wavevectors": 6, "frequency_cm-1": 67, "speed_km_per_s": 5.5, "lifetime_ps": null, "percent_of_heat": null}, {"branch": 3, "at": "q = (1/11, 1/11, 1/11)", "equivalent_wavevectors": 6, "frequency_cm-1": 73, "speed_km_per_s": 5.4, "lifetime_ps": null, "percent_of_heat": null}], "heat_capacity_weighted_anharmonic_linewidth_percent_of_frequency": 1.7, "cubic_forces_at_classical_thermal_displacements_percent_of_harmonic": 17, "four_phonon_percent_of_heat_carrying_phonons_scattering": 6, "tunnelling_percent_of_conductivity": 3}, "ground_state": {"method": "r²SCAN", "program": "The DFT code, and the DFT code for spin–orbit coupling, in r²SCAN's locally collinear form", "energy_above_hull_meV_per_atom": 14, "magnetic_order": "antiferromagnetic"}, "notes_on_the_results": {"notes": ["In a piezoelectric crystal single modes' lifetimes are sensitive to the dynamical quadrupoles, which are left out. So the listed modes have no lifetimes or shares of the heat, and only the speed is given for the carriers.", "The conductivity would be 6% higher without four-phonon scattering, and unchanged in the relaxation-time approximation.", "Our own correction for the longest sound waves, which phono3py's mesh samples poorly, gives 9% of the conductivity.", "The grains' walls are taken to scatter every phonon. The conductivity in grains includes 0.19 W/(m K) of tunnelling, which was calculated again with the walls' scattering added to the modes' widths. The values by axis within one grain include tunnelling.", "Tunnelling isn't calculated again for the mean values without four-phonon scattering and with one isotope of each element, but is held at 0.19 W/(m K).", "By the fitted force constants, the lowest optical mode at Γ is 120 cm⁻¹, moving the atoms mostly along c, with 67% of its kinetic energy on Sr, 22% on O and 11% on Ir; and the lowest mode of the waves that double the cell, at L, is 45 cm⁻¹, moving the atoms mostly perpendicular to c, with 36% of its kinetic energy on Ir, 29% on Sr, 18% on Ru and 17% on O. A mode can be low because its atoms are heavy, so these shares needn't show which atom is held most loosely.", "A separate calculation of its harmonic spectrum, by frozen waves, found no imaginary mode at its own wavevectors.", "The remaining notes are on the crystal's structure and ground state.", "Without a U, the gap in r²SCAN of a compound with moments on an open d shell can be several times too narrow.", "The two runs' gaps are 0.14 eV with the coupling and 0.49 eV without it. The gap with the coupling is given as it stands, so its difference from the ground state's own gap includes the change of PAW data.", "With spin–orbit coupling, Ir's spin density can point many ways within each atom, and r²SCAN has no unique form for that. The run with it takes the locally collinear form, which follows the spin's direction at each point. The gap and Ir's spin can depend strongly on that choice, and on the code. The projected form, which is the DFT code's default and takes only the spin along one axis, tends to give narrower gaps, and the multicollinear form wider ones. None is known to be the most accurate."]}, "run_times": {"this_property": ["Drawing of randomly displaced supercells: 1 s on 4 vCPUs (AMD EPYC).", "r²SCAN single point, 82 runs (spin-polarised): from 49 s (54 atoms, 3×3×3 k-mesh) to 4.3 min (90 atoms, 36 k-points) on 16 vCPUs (AMD EPYC), summing to 2.7 h.", "PBEsol+U single point, 6 runs (18 atoms, spin-polarised): from 9 s (32 k-points, light settings) to 28 s (192 k-points) on 4 vCPUs (AMD EPYC), summing to 94 s.", "PBEsol+U search for the lowest filling of the orbitals, 2 runs (18 atoms, 12 k-points, spin-polarised, light settings): 6 to 12 s each on 4 vCPUs (AMD EPYC).", "PBEsol+U relaxation (18 atoms, 75 k-points, spin-polarised, 6 steps): 9 s on 16 vCPUs (AMD EPYC).", "PBEsol+U single point with band energies (18 atoms, 196 k-points, bands at 73 k-points, spin-polarised): 23 s on 16 vCPUs (AMD EPYC).", "PBEsol+U single point with band energies (18 atoms, 196 k-points, bands at 9 k-points, spin-polarised): 29 s on 4 vCPUs (AMD EPYC).", "PBEsol+U DFPT permittivity and Born charges with their ground state (18 atoms, 196 k-points, further k-points of its own for the field's response, spin-polarised): 57 s on 16 vCPUs (AMD EPYC).", "phono3py and FourPhonon, phonon Boltzmann transport with three-phonon scattering and randomly sampled four-phonon processes, after a fit of force constants to given forces (9 atoms, 1,331 three-phonon q-points): 4.4 min on 16 vCPUs (AMD EPYC).", "Together these used 45 vCPU-hours."]}}